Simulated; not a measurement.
{"material": "amorphous Zr₀.₆Zn₀.₄O₁.₆ on Si", "family": "amorphous insulators on silicon, germanium and other cubic channels", "design": {"channel": "Si", "host": "Zr", "guest": "Zn", "share": 0.4, "nitrogen": 0}, "what": "one periodic stack of amorphous Zr₀.₆Zn₀.₄O₁.₆ and Si(001), with two interfaces", "formula": "Zn18Zr27O88Si88", "method": "A stack is periodic, with two abrupt interfaces on Si(001), and has no native oxide, interlayer, hydrogen or fixed charge. The insulator has just enough extra anions to take the electrons of the faces' cut bonds. The insulator was melted and quenched between the faces by the learned potential PET-MAD, with every mass set to 25 u, under restraints that keep the channel whole, its back bonds free of anions, the anions apart and the film unpolarised. Then r²SCAN relaxed it for up to about eight steps at one k-point, with the channel's inner planes held, and lined up the two sides by the potentials at their atoms. The insulator's edges are medians over 6 cells of the glass alone, which PET-MAD quenched and r²SCAN relaxed. They are from PBE0 with 1/ε∞ of exact exchange, in one snapshot of PET-MAD's zero-point and 300 K vibrations. The channel's edges are HSE06's at r²SCAN's lattice, with the valence edge raised as spin–orbit coupling raises r²SCAN's. The code is our DFT code, but for the channel's lattice and spin–orbit shift and the glass's ε∞, which are VASP's.", "check_against_measurements": {"summary": "This method failed its check, against internal photoemission from one group on 12 channels and photoemission from seven groups on silicon. Between channels, a change in the insulator's conduction edge over the channel's valence edge was 0.68 eV off (root mean square), where 0.5 was allowed and predicting no change gives 0.70. A change of insulator was 0.69 eV off for electrons, against 0.64, and 0.87 for holes, against 0.92. Without silica, both were about twice as far off as predicting no change. Against internal photoemission, the conduction edges of insulators other than silica lay 0.5 eV too low on silicon, on average, and 0.5 eV too high on germanium. Barriers for holes were 0.7 eV too high on average, and Al₂O₃'s and HfO₂'s on silicon 0.9 to 2.3 eV too high. Nine of the alloy channels weren't compared, SiGe among them. The channel's gap, which the barrier for electrons subtracts, is unchecked, as are the density, the permittivity and the bonds.", "properties": {}}, "caveats": ["The potential feels no long-range field, and it sets where the ions near the interface end up, and so the interface's dipole. Melting eight pairs again in r²SCAN moved their mean barriers by up to 0.7 eV, and the standard errors leave that out.", "A stack has a gap if r²SCAN gives it over 0.3 eV at its one k-point. The others are averaged in, and the mean is unsound if they are the majority.", "By our own rule, a cell is partly crystallised if its cations' strongest Bragg peak is over half a perfect crystal's. Glassy ones have 0.15 to 0.4 of it, and some lie between.", "The hybrid's gaps of these glasses can miss those of real films by about 2 eV either way. Silica's is 9.9 eV against a measured 8.9 (Afanas'ev and Stesmans, 2000)."], "why_null": "On silicon, melts by this potential put the conduction edges of Al₂O₃, AlN and ZrO₂ 0.9 to 1.7 eV below those from internal photoemission, so such melts' barriers are left null where the cations are mostly Al or mostly Zr.", "against_photoemission": "This very pair wasn't compared. In the check's ZrO₂ on Si, the insulator's conduction edge over the channel's valence edge is 0.57 eV below the median of 3 series of measurements (whose values span 1.0 eV), and the barrier for holes is 0.30 eV above the median of 3 series of measurements (whose values span 0.6 eV). This design may miss by another amount.", "this_stack": {"electron_barrier_ev": null, "hole_barrier_ev": null, "r2scan_gap_at_one_k_point_ev": 1.087}, "mean_of_all_stacks": {"electron_barrier_ev": null, "hole_barrier_ev": null, "percent_with_a_gap": 100.0}, "partly_crystallised": false, "strongest_bragg_peak_of_the_cations": 0.203, "mean_atom_of_the_channel_faces": {"bonds_to_insulator_anions": 2.062, "bonds_to_insulator_cations": 0.0, "bonds_along_the_face": 0.0, "share_with_under_four_bonds": 0.0}, "largest_force_left_ev_angstrom": 0.097, "quench_ps": 14.4, "structure_from_learned_potential": {"lattice_angstrom": [[10.88, 0.0, 0.0], [0.0, 10.88, 0.0], [0.0, 0.0, 30.4]], "sites_fractional": [["Si", 0.9732, 0.9766, 0.455], ["Si", 0.2724, 0.2571, 0.4448], ["Si", 0.9736, 0.4795, 0.449], ["Si", 0.2726, 0.7741, 0.4467], ["Si", 0.4742, 0.9852, 0.4398], ["Si", 0.7681, 0.2686, 0.4524], ["Si", 0.4782, 0.4701, 0.4497], ["Si", 0.7611, 0.7699, 0.4537], ["Si", 0.1202, 0.3712, 0.4056], ["Si", 0.3693, 0.1232, 0.3955], ["Si", 0.1168, 0.8745, 0.4061], ["Si", 0.376, 0.6212, 0.4053], ["Si", 0.6259, 0.371, 0.405], ["Si", 0.8727, 0.1213, 0.4073], ["Si", 0.6262, 0.872, 0.4037], ["Si", 0.8667, 0.625, 0.4061], ["Si", 0.9979, 0.245, 0.3599], ["Si", 0.2396, 0.9941, 0.3569], ["Si", 0.9969, 0.7464, 0.36], ["Si", 0.2468, 0.4985, 0.3598], ["Si", 0.503, 0.2508, 0.357], ["Si", 0.7492, 0.0011, 0.3594], ["Si", 0.5005, 0.7464, 0.3591], ["Si", 0.7463, 0.5003, 0.3593], ["Si", 0.125, 0.125, 0.3131], ["Si", 0.375, 0.375, 0.3131], ["Si", 0.125, 0.625, 0.3131], ["Si", 0.375, 0.875, 0.3131], ["Si", 0.625, 0.125, 0.3131], ["Si", 0.875, 0.375, 0.3131], ["Si", 0.625, 0.625, 0.3131], ["Si", 0.875, 0.875, 0.3131], ["Si", 0.0, 0.0, 0.2684], ["Si", 0.25, 0.25, 0.2684], ["Si", 0.0, 0.5, 0.2684], ["Si", 0.25, 0.75, 0.2684], ["Si", 0.5, 0.0, 0.2684], ["Si", 0.75, 0.25, 0.2684], ["Si", 0.5, 0.5, 0.2684], ["Si", 0.75, 0.75, 0.2684], ["Si", 0.125, 0.375, 0.2237], ["Si", 0.375, 0.125, 0.2237], ["Si", 0.125, 0.875, 0.2237], ["Si", 0.375, 0.625, 0.2237], ["Si", 0.625, 0.375, 0.2237], ["Si", 0.875, 0.125, 0.2237], ["Si", 0.625, 0.875, 0.2237], ["Si", 0.875, 0.625, 0.2237], ["Si", 0.0, 0.25, 0.1789], ["Si", 0.25, 0.0, 0.1789], ["Si", 0.0, 0.75, 0.1789], ["Si", 0.25, 0.5, 0.1789], ["Si", 0.5, 0.25, 0.1789], ["Si", 0.75, 0.0, 0.1789], ["Si", 0.5, 0.75, 0.1789], ["Si", 0.75, 0.5, 0.1789], ["Si", 0.125, 0.125, 0.1342], ["Si", 0.375, 0.375, 0.1342], ["Si", 0.125, 0.625, 0.1342], ["Si", 0.375, 0.875, 0.1342], ["Si", 0.625, 0.125, 0.1342], ["Si", 0.875, 0.375, 0.1342], ["Si", 0.625, 0.625, 0.1342], ["Si", 0.875, 0.875, 0.1342], ["Si", 0.0071, 0.9941, 0.0891], ["Si", 0.2487, 0.2535, 0.0896], ["Si", 0.005, 0.4952, 0.0876], ["Si", 0.2556, 0.7473, 0.0869], ["Si", 0.4977, 0.0021, 0.0878], ["Si", 0.7543, 0.2472, 0.0871], ["Si", 0.5092, 0.4937, 0.0885], ["Si", 0.753, 0.7463, 0.092], ["Si", 0.1342, 0.3747, 0.04], ["Si", 0.3719, 0.1359, 0.043], ["Si", 0.1366, 0.8801, 0.0407], ["Si", 0.3829, 0.6163, 0.0447], ["Si", 0.6413, 0.3771, 0.0393], ["Si", 0.8803, 0.1142, 0.0441], ["Si", 0.6282, 0.8666, 0.0481], ["Si", 0.8782, 0.6261, 0.0465], ["Si", 0.0164, 0.2252, 0.9984], ["Si", 0.2337, 0.0337, 0.9937], ["Si", 0.9872, 0.7654, 0.0032], ["Si", 0.2774, 0.4711, 0.9867], ["Si", 0.4901, 0.2735, 0.9984], ["Si", 0.7726, 0.96, 0.0026], ["Si", 0.528, 0.7247, 0.0018], ["Si", 0.7484, 0.532, 0.9935], ["Zr", 0.1826, 0.863, 0.8432], ["O", 0.4774, 0.6247, 0.5843], ["O", 0.3612, 0.7395, 0.7659], ["O", 0.6339, 0.6272, 0.984], ["Zr", 0.252, 0.3219, 0.6224], ["Zn", 0.4165, 0.5453, 0.8271], ["Zn", 0.6613, 0.5823, 0.8406], ["O", 0.3738, 0.2905, 0.5621], ["O", 0.5457, 0.0443, 0.6637], ["Zr", 0.7697, 0.6325, 0.7292], ["O", 0.3661, 0.1869, 0.6432], ["O", 0.3891, 0.4494, 0.6331], ["O", 0.1424, 0.4887, 0.6418], ["O", 0.0259, 0.7767, 0.6152], ["O", 0.026, 0.0287, 0.5001], ["O", 0.0241, 0.541, 0.493], ["O", 0.1711, 0.2943, 0.6841], ["Zn", 0.9551, 0.6499, 0.8075], ["Zr", 0.4146, 0.1318, 0.5311], ["Zr", 0.1788, 0.6264, 0.9127], ["O", 0.9294, 0.273, 0.9573], ["O", 0.2491, 0.1319, 0.7463], ["O", 0.7748, 0.0212, 0.714], ["O", 0.0654, 0.2562, 0.8838], ["O", 0.694, 0.2658, 0.76], ["O", 0.6678, 0.944, 0.8141], ["O", 0.4036, 0.3873, 0.98], ["O", 0.8789, 0.8623, 0.984], ["O", 0.8833, 0.5611, 0.668], ["Zn", 0.4961, 0.9995, 0.9546], ["O", 0.0429, 0.7605, 0.8787], ["O", 0.2746, 0.5204, 0.8651], ["O", 0.1137, 0.2139, 0.5883], ["O", 0.1127, 0.7414, 0.7972], ["Zr", 0.6221, 0.7278, 0.56], ["O", 0.2849, 0.7992, 0.6024], ["O", 0.0529, 0.2927, 0.7536], ["O", 0.3087, 0.9599, 0.6677], ["O", 0.0305, 0.6894, 0.9592], ["O", 0.2374, 0.7313, 0.4974], ["Zn", 0.5419, 0.222, 0.6279], ["O", 0.1125, 0.0322, 0.8524], ["O", 0.8623, 0.7677, 0.7699], ["O", 0.6185, 0.3682, 0.5871], ["O", 0.0345, 0.0388, 0.6642], ["Zr", 0.2937, 0.6074, 0.6215], ["O", 0.4149, 0.454, 0.7715], ["O", 0.3711, 0.2307, 0.8858], ["O", 0.7363, 0.3082, 0.9056], ["O", 0.5541, 0.8192, 0.6416], ["Zr", 0.5708, 0.4005, 0.7345], ["O", 0.8363, 0.5717, 0.8507], ["O", 0.8729, 0.3739, 0.4631], ["O", 0.829, 0.1139, 0.5905], ["Zn", 0.7804, 0.1673, 0.9422], ["O", 0.6493, 0.5267, 0.6922], ["O", 0.8707, 0.351, 0.5976], ["O", 0.1977, 0.4202, 0.9429], ["O", 0.0284, 0.518, 0.8926], ["Zr", 0.9598, 0.188, 0.6237], ["O", 0.4327, 0.2728, 0.7236], ["O", 0.5148, 0.9941, 0.7456], ["Zr", 0.6314, 0.9003, 0.6953], ["O", 0.3741, 0.8827, 0.4596], ["Zr", 0.2322, 0.3454, 0.8827], ["Zn", 0.0903, 0.1369, 0.7152], ["Zn", 0.6383, 0.1077, 0.7868], ["Zn", 0.7664, 0.1962, 0.7047], ["O", 0.1768, 0.5051, 0.7373], ["O", 0.0764, 0.8261, 0.7135], ["O", 0.2835, 0.6135, 0.9672], ["Zn", 0.7025, 0.0051, 0.5772], ["Zr", 0.5034, 0.8383, 0.7917], ["O", 0.2549, 0.1802, 0.4908], ["Zr", 0.2647, 0.3333, 0.7524], ["Zr", 0.1502, 0.8661, 0.6525], ["O", 0.1088, 0.1168, 0.9725], ["O", 0.2978, 0.0145, 0.558], ["O", 0.2662, 0.5159, 0.5628], ["O", 0.9908, 0.0505, 0.7703], ["O", 0.5796, 0.1667, 0.8436], ["O", 0.5451, 0.4562, 0.8627], ["O", 0.8675, 0.8719, 0.4661], ["Zr", 0.3911, 0.0965, 0.7053], ["Zn", 0.8197, 0.3952, 0.7862], ["O", 0.6937, 0.7245, 0.4988], ["O", 0.5408, 0.204, 0.9537], ["Zr", 0.4383, 0.9412, 0.6151], ["Zn", 0.3191, 0.8359, 0.5385], ["Zr", 0.911, 0.3756, 0.8956], ["O", 0.4882, 0.8068, 0.9598], ["O", 0.2814, 0.7698, 0.8879], ["Zn", 0.4587, 0.785, 0.8976], ["O", 0.7571, 0.8414, 0.5864], ["O", 0.8212, 0.5229, 0.9454], ["Zn", 0.1686, 0.5766, 0.5184], ["O", 0.4964, 0.8606, 0.5541], ["O", 0.9017, 0.3058, 0.8305], ["Zr", 0.2063, 0.6897, 0.7416], ["O", 0.7149, 0.2264, 0.4996], ["O", 0.5457, 0.0885, 0.5799], ["O", 0.6487, 0.2997, 0.6719], ["O", 0.6971, 0.0141, 0.9592], ["Zr", 0.5578, 0.2932, 0.8892], ["O", 0.7623, 0.7923, 0.8934], ["O", 0.906, 0.2944, 0.679], ["O", 0.9183, 0.5218, 0.752], ["Zr", 0.9208, 0.9122, 0.7361], ["Zr", 0.7455, 0.4386, 0.636], ["Zr", 0.8956, 0.6737, 0.9064], ["O", 0.3558, 0.936, 0.8233], ["Zn", 0.7691, 0.2814, 0.553], ["Zr", 0.0476, 0.1967, 0.8124], ["O", 0.616, 0.7643, 0.7419], ["Zr", 0.7134, 0.9583, 0.8782], ["O", 0.5295, 0.9584, 0.8926], ["O", 0.8029, 0.7953, 0.6848], ["O", 0.8617, 0.0641, 0.8941], ["Zr", 0.4662, 0.4535, 0.5606], ["Zr", 0.858, 0.7237, 0.6262], ["O", 0.5189, 0.5071, 0.4998], ["O", 0.3173, 0.0047, 0.9519], ["Zn", 0.0354, 0.084, 0.9079], ["O", 0.2129, 0.2958, 0.8156], ["O", 0.5221, 0.7044, 0.8408], ["O", 0.2414, 0.7047, 0.6764], ["O", 0.6794, 0.517, 0.7769], ["Zn", 0.1374, 0.113, 0.5348], ["O", 0.5138, 0.0691, 0.4816], ["O", 0.7381, 0.6011, 0.5975], ["Zn", 0.4179, 0.0703, 0.8584], ["O", 0.3742, 0.3625, 0.4594], ["Zr", 0.0323, 0.4363, 0.6972]]}, "structure_after_r2scan": {"lattice_angstrom": [[10.88, 0.0, 0.0], [0.0, 10.88, 0.0], [0.0, 0.0, 30.4]], "sites_fractional": [["Si", 0.9733, 0.976, 0.4528], ["Si", 0.2714, 0.2621, 0.4423], ["Si", 0.974, 0.4813, 0.4477], ["Si", 0.2732, 0.7758, 0.4458], ["Si", 0.4735, 0.9893, 0.4397], ["Si", 0.7687, 0.2713, 0.4518], ["Si", 0.4773, 0.4736, 0.4488], ["Si", 0.7603, 0.7726, 0.4507], ["Si", 0.1194, 0.374, 0.4043], ["Si", 0.3694, 0.1254, 0.3949], ["Si", 0.1176, 0.8747, 0.4054], ["Si", 0.3761, 0.6235, 0.4048], ["Si", 0.6258, 0.3734, 0.4053], ["Si", 0.872, 0.1228, 0.4073], ["Si", 0.6246, 0.8762, 0.4031], ["Si", 0.8663, 0.6259, 0.4054], ["Si", 0.9974, 0.2453, 0.3594], ["Si", 0.2406, 0.9946, 0.3565], ["Si", 0.9971, 0.7466, 0.3593], ["Si", 0.2478, 0.4996, 0.3592], ["Si", 0.5042, 0.2523, 0.3568], ["Si", 0.7498, 0.0025, 0.3588], ["Si", 0.5009, 0.7482, 0.3585], ["Si", 0.7467, 0.5005, 0.3587], ["Si", 0.125, 0.125, 0.3131], ["Si", 0.375, 0.375, 0.3131], ["Si", 0.125, 0.625, 0.3131], ["Si", 0.375, 0.875, 0.3131], ["Si", 0.625, 0.125, 0.3131], ["Si", 0.875, 0.375, 0.3131], ["Si", 0.625, 0.625, 0.3131], ["Si", 0.875, 0.875, 0.3131], ["Si", 0.0, 0.0, 0.2684], ["Si", 0.25, 0.25, 0.2684], ["Si", 0.0, 0.5, 0.2684], ["Si", 0.25, 0.75, 0.2684], ["Si", 0.5, 0.0, 0.2684], ["Si", 0.75, 0.25, 0.2684], ["Si", 0.5, 0.5, 0.2684], ["Si", 0.75, 0.75, 0.2684], ["Si", 0.125, 0.375, 0.2237], ["Si", 0.375, 0.125, 0.2237], ["Si", 0.125, 0.875, 0.2237], ["Si", 0.375, 0.625, 0.2237], ["Si", 0.625, 0.375, 0.2237], ["Si", 0.875, 0.125, 0.2237], ["Si", 0.625, 0.875, 0.2237], ["Si", 0.875, 0.625, 0.2237], ["Si", 0.0, 0.25, 0.1789], ["Si", 0.25, 0.0, 0.1789], ["Si", 0.0, 0.75, 0.1789], ["Si", 0.25, 0.5, 0.1789], ["Si", 0.5, 0.25, 0.1789], ["Si", 0.75, 0.0, 0.1789], ["Si", 0.5, 0.75, 0.1789], ["Si", 0.75, 0.5, 0.1789], ["Si", 0.125, 0.125, 0.1342], ["Si", 0.375, 0.375, 0.1342], ["Si", 0.125, 0.625, 0.1342], ["Si", 0.375, 0.875, 0.1342], ["Si", 0.625, 0.125, 0.1342], ["Si", 0.875, 0.375, 0.1342], ["Si", 0.625, 0.625, 0.1342], ["Si", 0.875, 0.875, 0.1342], ["Si", 0.0046, 0.995, 0.0893], ["Si", 0.2474, 0.255, 0.089], ["Si", 0.0036, 0.4958, 0.0878], ["Si", 0.254, 0.748, 0.0872], ["Si", 0.4955, 0.0041, 0.0879], ["Si", 0.7515, 0.2488, 0.0879], ["Si", 0.5064, 0.498, 0.0899], ["Si", 0.7517, 0.7469, 0.0922], ["Si", 0.1282, 0.3746, 0.0394], ["Si", 0.3733, 0.1394, 0.0416], ["Si", 0.134, 0.8817, 0.0405], ["Si", 0.3757, 0.6112, 0.0449], ["Si", 0.6378, 0.3825, 0.0416], ["Si", 0.8721, 0.1128, 0.0451], ["Si", 0.6207, 0.8642, 0.0491], ["Si", 0.8781, 0.6284, 0.0464], ["Si", 0.0087, 0.2229, 0.0009], ["Si", 0.2292, 0.0378, 0.9947], ["Si", 0.9801, 0.7731, 0.003], ["Si", 0.2716, 0.4816, 0.99], ["Si", 0.4887, 0.2863, 0.9983], ["Si", 0.761, 0.9611, 0.0041], ["Si", 0.5208, 0.7206, 0.0031], ["Si", 0.7441, 0.5352, 0.9956], ["Zr", 0.1766, 0.8826, 0.8433], ["O", 0.4672, 0.6392, 0.5802], ["O", 0.353, 0.7588, 0.7629], ["O", 0.6283, 0.6264, 0.9845], ["Zr", 0.2357, 0.3453, 0.616], ["Zn", 0.4077, 0.5587, 0.8313], ["Zn", 0.6489, 0.6072, 0.8387], ["O", 0.3683, 0.303, 0.5607], ["O", 0.5308, 0.0613, 0.6623], ["Zr", 0.77, 0.6536, 0.7279], ["O", 0.3498, 0.2203, 0.644], ["O", 0.3883, 0.4638, 0.6306], ["O", 0.1451, 0.5085, 0.6427], ["O", 0.0145, 0.7977, 0.6134], ["O", 0.0246, 0.0256, 0.4987], ["O", 0.0253, 0.5429, 0.4917], ["O", 0.1064, 0.2927, 0.6654], ["Zn", 0.9423, 0.7328, 0.8146], ["Zr", 0.4072, 0.143, 0.5287], ["Zr", 0.1677, 0.6301, 0.914], ["O", 0.9181, 0.2706, 0.9599], ["O", 0.2383, 0.1601, 0.7423], ["O", 0.7592, 0.0408, 0.7113], ["O", 0.059, 0.2611, 0.886], ["O", 0.6664, 0.2714, 0.7595], ["O", 0.6514, 0.9565, 0.8165], ["O", 0.3928, 0.3895, 0.9781], ["O", 0.8681, 0.8663, 0.9842], ["O", 0.8804, 0.5817, 0.6651], ["Zn", 0.4864, 0.9821, 0.9596], ["O", 0.0139, 0.7792, 0.8739], ["O", 0.2643, 0.5245, 0.8667], ["O", 0.1025, 0.2279, 0.582], ["O", 0.1152, 0.7705, 0.7958], ["Zr", 0.6158, 0.7381, 0.5559], ["O", 0.2777, 0.8133, 0.6004], ["O", 0.0581, 0.3188, 0.7511], ["O", 0.292, 0.9891, 0.6633], ["O", 0.0219, 0.7056, 0.9566], ["O", 0.239, 0.7332, 0.4969], ["Zn", 0.5273, 0.241, 0.626], ["O", 0.0921, 0.0462, 0.8507], ["O", 0.8597, 0.8017, 0.765], ["O", 0.6174, 0.3786, 0.5862], ["O", 0.0113, 0.0427, 0.6679], ["Zr", 0.2969, 0.624, 0.621], ["O", 0.4126, 0.4685, 0.7765], ["O", 0.3685, 0.2428, 0.8912], ["O", 0.7365, 0.3168, 0.9009], ["O", 0.5312, 0.8315, 0.645], ["Zr", 0.5688, 0.4145, 0.7363], ["O", 0.8268, 0.6057, 0.8451], ["O", 0.8752, 0.3748, 0.4627], ["O", 0.82, 0.134, 0.5929], ["Zn", 0.7526, 0.1795, 0.946], ["O", 0.6517, 0.5423, 0.6929], ["O", 0.8714, 0.3731, 0.5963], ["O", 0.1829, 0.4315, 0.9446], ["O", 0.0096, 0.5306, 0.8929], ["Zr", 0.9561, 0.2173, 0.6232], ["O", 0.4201, 0.2975, 0.7241], ["O", 0.4988, 0.0093, 0.7448], ["Zr", 0.6173, 0.9164, 0.6953], ["O", 0.373, 0.8861, 0.4594], ["Zr", 0.2261, 0.35, 0.8871], ["Zn", 0.0821, 0.1599, 0.712], ["Zn", 0.6219, 0.1194, 0.7882], ["Zn", 0.7481, 0.2161, 0.7047], ["O", 0.1807, 0.5177, 0.7333], ["O", 0.0718, 0.8371, 0.7115], ["O", 0.2745, 0.6207, 0.9653], ["Zn", 0.6967, 0.0258, 0.5759], ["Zr", 0.4918, 0.8549, 0.7905], ["O", 0.2497, 0.1866, 0.4886], ["Zr", 0.2634, 0.3564, 0.7578], ["Zr", 0.1433, 0.8787, 0.6508], ["O", 0.1037, 0.1196, 0.974], ["O", 0.2932, 0.0259, 0.5564], ["O", 0.2559, 0.5174, 0.5649], ["O", 0.9799, 0.0782, 0.7662], ["O", 0.5655, 0.1783, 0.8453], ["O", 0.544, 0.4777, 0.8649], ["O", 0.8679, 0.8713, 0.4643], ["Zr", 0.3814, 0.1225, 0.7022], ["Zn", 0.8453, 0.4668, 0.798], ["O", 0.6899, 0.7299, 0.496], ["O", 0.5612, 0.2337, 0.9542], ["Zr", 0.4285, 0.9545, 0.6136], ["Zn", 0.3137, 0.8488, 0.5361], ["Zr", 0.9094, 0.377, 0.9011], ["O", 0.4771, 0.7977, 0.96], ["O", 0.2626, 0.7783, 0.8884], ["Zn", 0.4407, 0.7909, 0.8981], ["O", 0.7405, 0.8572, 0.5848], ["O", 0.8155, 0.5246, 0.9468], ["Zn", 0.1679, 0.5804, 0.5179], ["O", 0.4914, 0.8728, 0.5539], ["O", 0.9056, 0.3319, 0.8304], ["Zr", 0.1981, 0.7049, 0.7396], ["O", 0.7167, 0.2314, 0.4999], ["O", 0.5341, 0.1029, 0.5797], ["O", 0.6293, 0.3198, 0.6712], ["O", 0.678, 0.0134, 0.9617], ["Zr", 0.5553, 0.3117, 0.8889], ["O", 0.7423, 0.7962, 0.895], ["O", 0.8743, 0.327, 0.6785], ["O", 0.9207, 0.5484, 0.7472], ["Zr", 0.918, 0.9444, 0.7272], ["Zr", 0.7394, 0.4516, 0.6372], ["Zr", 0.8809, 0.6817, 0.9069], ["O", 0.3453, 0.9544, 0.8253], ["Zn", 0.7687, 0.2957, 0.5526], ["Zr", 0.0395, 0.2152, 0.8108], ["O", 0.6099, 0.7826, 0.7431], ["Zr", 0.6975, 0.9646, 0.8811], ["O", 0.5151, 0.9639, 0.8956], ["O", 0.7888, 0.813, 0.6818], ["O", 0.8414, 0.0727, 0.8983], ["Zr", 0.4645, 0.4627, 0.5606], ["Zr", 0.8473, 0.741, 0.6237], ["O", 0.5157, 0.5119, 0.4993], ["O", 0.3106, 0.0067, 0.9521], ["Zn", 0.0155, 0.0913, 0.9076], ["O", 0.2079, 0.3034, 0.8186], ["O", 0.5046, 0.7205, 0.8404], ["O", 0.2428, 0.7242, 0.6753], ["O", 0.6808, 0.5369, 0.7767], ["Zn", 0.127, 0.1233, 0.5313], ["O", 0.5115, 0.0728, 0.4819], ["O", 0.7267, 0.6159, 0.5967], ["Zn", 0.4109, 0.0828, 0.8634], ["O", 0.3737, 0.3653, 0.4588], ["Zr", 0.0216, 0.4541, 0.6949]]}, "definitions": "The barrier for holes is the channel's valence edge less the insulator's, and that for electrons is the insulator's conduction edge less the channel's. By our own rule, the glass's valence edge passes over one filled level for every 20 anions, which in oxides usually puts it 0.2 to 0.7 eV under the highest, and with nitrogen can put it further. Its conduction edge passes over up to as many empty levels that are spread over fewer than ten atoms.", "run_times": ["r²SCAN and HSE06 on the channel's crystal in our DFT code (8 atoms): 26 s on 16 vCPUs (Intel Xeon).", "melt, quench and vibrations of the glass with PET-MAD, 6 runs (109 atoms): 2,096 to 2,521 s each on 4 vCPUs (AMD EPYC).", "r²SCAN relaxation of the glass in our DFT code, 6 runs (109 atoms): 171 to 1,187 s each on 16 vCPUs (AMD EPYC, Intel Xeon).", "levels of the glass in our DFT code, once with HSE06 and twice with dielectric-dependent PBE0, 6 runs (109 atoms): 314 to 492 s each on 16 vCPUs (AMD EPYC, Intel Xeon).", "melt and quench of the insulator on the channel with PET-MAD, 10 runs (221 atoms): 831 to 1,867 s each on 16 vCPUs (AMD EPYC, Intel Xeon).", "r²SCAN relaxation of the stack in our DFT code, 10 runs (221 atoms): 110 to 210 s each on 16 vCPUs (AMD EPYC, Intel Xeon)."]}